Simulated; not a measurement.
{"material": "In₀.₁₈₇₅Al₀.₈₁₂₅N/Al₀.₃₁₂₅Ga₀.₆₈₇₅N on GaN(0001)", "family": "junctions of wurtzite nitrides and oxides", "design": {"substrate": "GaN", "face": "0001", "first": "In0.1875Al0.8125N", "second": "Al0.3125Ga0.6875N"}, "junction": "In₀.₁₈₇₅Al₀.₈₁₂₅N/Al₀.₃₁₂₅Ga₀.₆₈₇₅N on GaN(0001)", "substrate": "GaN", "face": "0001", "method": "VASP 6.6.1, with our DFT code for larger cells. Each layer is strained to the substrate's lattice and relaxed in r²SCAN+rVV10. Its band edges are HSE06's, plus the shift that spin–orbit coupling gives the valence edge in r²SCAN. A superlattice of the two, relaxed in r²SCAN, lines them up. An alloy's conduction edge is the centre of its lowest unfolded valley. For the first layer, our DFT code then relaxed the small cell and several random ones of 256 atoms in r²SCAN+rVV10, under the same strain, and calculated their levels in HSE06. The random cells' mean edges take the place of the small cell's. They are lined up with that cell by the mean potential at their atoms. The two programs' energies are matched at the small cell's highest filled and lowest empty levels, and our DFT code's unfolded weights are scaled to match VASP's in the small cell. The superlattice, the spin–orbit shift and the structures that are shown are the small cell's.", "check_against_measurements": {"summary": "Against ten measured wurtzite junctions, all with GaN or ZnO as one side, changes in the barrier for holes were worse than predicting none. That comes from ScAlN on GaN, which missed a second-hand value (Jin et al., 2020, as quoted by Lonergan et al., 2026) by 0.79 eV. Our DFT code gives the same barrier within 0.01, and the cause is unchecked. Scandium was left out of these rules after that was seen. The other nine missed by 0.07 on average, where their measured barriers average only 0.11 and none is over 0.25, so they miss the bar too. Of four barriers for electrons, two came out at about half the measured value, and one at over twice it. Larger barriers are unchecked, and the gaps weren't scored.", "properties": {"barrier for electrons": {"bar": "missed, with only four measured junctions against the six needed, which were 0.18 eV off on barriers that average 0.33", "least_change_taken_as_resolved": "0.35 eV"}, "barrier for holes": {"bar": "missed, with an error in a change of 0.25 eV, or 0.09 without one junction with scandium, where predicting no change has 0.17 and the bar is half of that", "least_change_taken_as_resolved": "0.35 eV"}}, "failed": {"barrier for holes, counting one junction with scandium, which was then left out of the family": "an error in a change of 0.25 eV, against a bar of 0.09 and 0.17 for predicting no change"}}, "limits": "The atoms are at rest and the interfaces abrupt. Each layer is taken as coherent and uniform, whether or not it could be grown so. This method's gaps are mostly too small, by up to about 0.3 eV in cubic III–V compounds, 0.5 in cubic II–VI ones and 0.9 in ZnO, so it can close a narrow gap that is really open. On this polar face the layers' polarisation gives them fields. The barriers are the steps at the interfaces, without those. In the first layer, the small cell lines indium up in a chain, which tends to lift and split its top valence levels. That is why the edges are from larger cells. The splitting and the structures that are shown, the superlattice's too, have the chain, and aren't the random alloy's. The random cells' standard errors are only from the scatter between them, and their edges aren't known to have converged with their size. In the first layer, the highest level of some random cells is a tail state with little of Γ's weight, and their band itself lies lower. The alloy of the second layer has only its small cell. An alloy's small cell can split its top valence bands without any strain, which lifts its valence edge. The small cell also mixes the valleys, so the conduction edge can lie 0.3 eV or more above the cell's lowest level, and is then uncertain by about 0.1. The line-up is the mean over two cuts of the alloy's cell, of which the first is shown. The check against measurements was made without the larger cells, so it doesn't test that step.", "definition": "A barrier is the step in energy that a carrier meets in passing from the first layer into the second, as the mean of the superlattice's two interfaces. For electrons it is the second layer's conduction edge less the first's, and for holes the first layer's valence edge less the second's.", "barriers_eV": {"HSE06": {"electrons": 0.042, "holes": -0.15}, "HSE06 with spin–orbit coupling": {"electrons": 0.042, "holes": -0.154}}, "alignment_as_calculated": "of type II, with electrons in the first layer and holes in the second, whose edges lie 3.75 eV apart, though its smaller barrier is near enough to zero for the method's error to change the type", "fields_along_0001_in_the_superlattices_layers_MV_per_cm": [0.8, -0.5], "first_layer": {"material": "In0.1875Al0.8125N", "cell": "one special quasirandom structure of 32 atoms, and 12 random cells of 256 for its edges", "unstrained_a_by_Vegards_law_A": 3.184, "mean_strain_in_plane_percent": -0.06, "strain_along_growth_axis_percent": 0.4, "mean_tensile_stress_in_plane_GPa": 0.3, "mean_bond_lengths_A": {"Al–N": 1.908, "In–N": 2.101}, "band_gap_eV": {"HSE06": 3.904, "HSE06 with spin–orbit coupling": 3.908}, "standard_errors_of_the_random_cells_mean_eV": {"valence_edge": 0.02, "conduction_edge": 0.005, "gap": 0.024}, "small_cells_HSE06_valleys_above_its_own_conduction_edge_eV": {"Γ": [0.0], "U": [1.66, 1.71, 1.66], "K": [2.11], "M": [2.46, 2.54, 2.46]}, "small_cells_r2SCAN_splitting_of_top_two_valence_bands_by_strain_and_its_low_symmetry_eV": 0.318, "small_cells_own_highest_level_above_the_valence_edge_eV": 0.244, "structure_before_relaxing": {"cell_A": [[6.364, 0.0, 0.0], [-3.182, 5.511, 0.0], [0.0, 0.0, 10.224]], "symbols": ["In", "N", "Al", "N", "Al", "N", "Al", "N", "Al", "N", "Al", "N", "Al", "N", "Al", "N", "In", "N", "Al", "N", "Al", "N", "Al", "N", "Al", "N", "In", "N", "Al", "N", "Al", "N"], "positions_A": [[0.0, 1.837, 1.278], [0.0, 1.837, 3.195], [1.591, 0.919, 3.834], [1.591, 0.919, 0.639], [0.0, 1.837, 6.39], [0.0, 1.837, 8.307], [1.591, 0.919, 8.946], [1.591, 0.919, 5.751], [-1.591, 4.593, 1.278], [-1.591, 4.593, 3.195], [0.0, 3.674, 3.834], [0.0, 3.674, 0.639], [-1.591, 4.593, 6.39], [-1.591, 4.593, 8.307], [0.0, 3.674, 8.946], [0.0, 3.674, 5.751], [3.182, 1.837, 1.278], [3.182, 1.837, 3.195], [4.773, 0.919, 3.834], [4.773, 0.919, 0.639], [3.182, 1.837, 6.39], [3.182, 1.837, 8.307], [4.773, 0.919, 8.946], [4.773, 0.919, 5.751], [1.591, 4.593, 1.278], [1.591, 4.593, 3.195], [3.182, 3.674, 3.834], [3.182, 3.674, 0.639], [1.591, 4.593, 6.39], [1.591, 4.593, 8.307], [3.182, 3.674, 8.946], [3.182, 3.674, 5.751]]}, "structure_after_relaxing": {"cell_A": [[6.364, 0.0, 0.0], [-3.182, 5.511, 0.0], [0.0, 0.0, 10.261]], "symbols": ["In", "N", "Al", "N", "Al", "N", "Al", "N", "Al", "N", "Al", "N", "Al", "N", "Al", "N", "In", "N", "Al", "N", "Al", "N", "Al", "N", "Al", "N", "In", "N", "Al", "N", "Al", "N"], "positions_A": [[-0.0, 1.834, 1.306], [-0.0, 1.836, 3.461], [1.603, 0.891, 3.937], [1.574, 0.777, 0.466], [-0.0, 1.843, 6.389], [-0.0, 1.852, 8.305], [1.583, 0.904, 8.876], [1.594, 0.895, 5.847], [-1.572, 4.61, 1.198], [-1.461, 4.681, 3.131], [0.0, 3.717, 3.866], [0.0, 3.8, 0.558], [-1.576, 4.587, 6.458], [-1.58, 4.581, 8.331], [0.0, 3.685, 8.922], [-0.0, 3.694, 5.791], [3.182, 1.816, 1.251], [3.182, 1.692, 3.383], [4.761, 0.891, 3.937], [4.79, 0.777, 0.466], [3.182, 1.82, 6.452], [3.182, 1.837, 8.354], [4.781, 0.904, 8.876], [4.77, 0.895, 5.847], [1.572, 4.61, 1.198], [1.461, 4.681, 3.131], [3.182, 3.719, 3.877], [3.182, 3.816, 0.589], [1.576, 4.587, 6.458], [1.58, 4.581, 8.331], [3.182, 3.694, 8.915], [3.182, 3.674, 6.004]]}}, "second_layer": {"material": "Al0.3125Ga0.6875N", "cell": "one special quasirandom structure of 32 atoms", "unstrained_a_by_Vegards_law_A": 3.157, "mean_strain_in_plane_percent": 0.79, "strain_along_growth_axis_percent": -0.25, "mean_tensile_stress_in_plane_GPa": 3.8, "mean_bond_lengths_A": {"Al–N": 1.904, "Ga–N": 1.953}, "band_gap_eV": {"HSE06": 3.796, "HSE06 with spin–orbit coupling": 3.795}, "HSE06_valleys_above_conduction_edge_eV": {"Γ": [0.0], "U": [1.82, 1.82, 1.81], "K": [2.54], "M": [2.58, 2.58, 2.59]}, "r2SCAN_splitting_of_top_two_valence_bands_by_strain_and_the_cells_low_symmetry_eV": 0.028, "structure_before_relaxing": {"cell_A": [[6.364, 0.0, 0.0], [-3.182, 5.511, 0.0], [0.0, 0.0, 10.182]], "symbols": ["Al", "N", "Ga", "N", "Al", "N", "Ga", "N", "Al", "N", "Ga", "N", "Ga", "N", "Ga", "N", "Ga", "N", "Al", "N", "Ga", "N", "Ga", "N", "Al", "N", "Ga", "N", "Ga", "N", "Ga", "N"], "positions_A": [[0.0, 1.837, 1.273], [0.0, 1.837, 3.182], [1.591, 0.919, 3.818], [1.591, 0.919, 0.636], [0.0, 1.837, 6.364], [0.0, 1.837, 8.273], [1.591, 0.919, 8.909], [1.591, 0.919, 5.727], [-1.591, 4.593, 1.273], [-1.591, 4.593, 3.182], [0.0, 3.674, 3.818], [0.0, 3.674, 0.636], [-1.591, 4.593, 6.364], [-1.591, 4.593, 8.273], [0.0, 3.674, 8.909], [0.0, 3.674, 5.727], [3.182, 1.837, 1.273], [3.182, 1.837, 3.182], [4.773, 0.919, 3.818], [4.773, 0.919, 0.636], [3.182, 1.837, 6.364], [3.182, 1.837, 8.273], [4.773, 0.919, 8.909], [4.773, 0.919, 5.727], [1.591, 4.593, 1.273], [1.591, 4.593, 3.182], [3.182, 3.674, 3.818], [3.182, 3.674, 0.636], [1.591, 4.593, 6.364], [1.591, 4.593, 8.273], [3.182, 3.674, 8.909], [3.182, 3.674, 5.727]]}, "structure_after_relaxing": {"cell_A": [[6.364, 0.0, 0.0], [-3.182, 5.511, 0.0], [0.0, 0.0, 10.204]], "symbols": ["Al", "N", "Ga", "N", "Al", "N", "Ga", "N", "Al", "N", "Ga", "N", "Ga", "N", "Ga", "N", "Ga", "N", "Al", "N", "Ga", "N", "Ga", "N", "Al", "N", "Ga", "N", "Ga", "N", "Ga", "N"], "positions_A": [[-0.003, 1.836, 1.273], [-0.037, 1.817, 3.164], [1.582, 0.918, 3.806], [1.553, 0.902, 0.685], [-0.005, 1.835, 6.351], [-0.003, 1.839, 8.25], [1.581, 0.923, 8.928], [1.556, 0.937, 5.763], [-1.589, 4.593, 1.259], [-1.589, 4.595, 3.149], [-0.0, 3.672, 3.796], [0.002, 3.67, 0.707], [-1.587, 4.592, 6.366], [-1.588, 4.591, 8.317], [0.002, 3.665, 8.939], [0.001, 3.634, 5.753], [3.185, 1.833, 1.273], [3.216, 1.814, 3.225], [4.781, 0.917, 3.802], [4.812, 0.899, 0.68], [3.189, 1.832, 6.354], [3.184, 1.836, 8.313], [4.782, 0.921, 8.93], [4.812, 0.937, 5.706], [1.589, 4.596, 1.271], [1.587, 4.636, 3.169], [3.181, 3.681, 3.795], [3.179, 3.713, 0.695], [1.589, 4.599, 6.356], [1.588, 4.593, 8.307], [3.18, 3.676, 8.939], [3.183, 3.677, 5.742]]}}, "superlattice_before_relaxing": {"cell_A": [[6.364, 0.0, 0.0], [-3.182, 5.511, 0.0], [0.0, 0.0, 30.697]], "symbols": ["In", "N", "Al", "N", "Al", "N", "Al", "N", "Al", "N", "Al", "N", "Al", "N", "Al", "N", "In", "N", "Al", "N", "Al", "N", "Al", "N", "Al", "N", "In", "N", "Al", "N", "Al", "N", "In", "N", "Al", "N", "Al", "N", "Al", "N", "In", "N", "Al", "N", "Al", "N", "In", "N", "Al", "N", "Ga", "N", "Al", "N", "Ga", "N", "Al", "N", "Ga", "N", "Ga", "N", "Ga", "N", "Ga", "N", "Al", "N", "Ga", "N", "Ga", "N", "Al", "N", "Ga", "N", "Ga", "N", "Ga", "N", "Al", "N", "Ga", "N", "Al", "N", "Ga", "N", "Ga", "N", "Al", "N", "Al", "N", "Ga", "N"], "positions_A": [[-0.0, 1.834, 1.306], [-0.0, 1.836, 3.461], [1.603, 0.891, 3.937], [1.574, 0.777, 0.466], [0.0, 1.843, 6.389], [-0.0, 1.852, 8.305], [1.583, 0.904, 8.876], [1.594, 0.895, 5.847], [-1.572, 4.61, 1.198], [-1.461, 4.681, 3.131], [-0.0, 3.717, 3.866], [0.0, 3.8, 0.558], [-1.576, 4.587, 6.458], [-1.58, 4.581, 8.331], [0.0, 3.685, 8.922], [0.0, 3.694, 5.791], [3.182, 1.816, 1.251], [3.182, 1.692, 3.383], [4.761, 0.891, 3.937], [4.79, 0.777, 0.466], [3.182, 1.82, 6.452], [3.182, 1.837, 8.354], [4.781, 0.904, 8.876], [4.77, 0.895, 5.847], [1.572, 4.61, 1.198], [1.461, 4.681, 3.131], [3.182, 3.719, 3.877], [3.182, 3.816, 0.589], [1.576, 4.587, 6.458], [1.58, 4.581, 8.331], [3.182, 3.694, 8.915], [3.182, 3.674, 6.004], [-0.0, 1.834, 11.567], [-0.0, 1.836, 13.722], [1.603, 0.891, 14.198], [1.574, 0.777, 10.727], [-1.572, 4.61, 11.459], [-1.461, 4.681, 13.392], [-0.0, 3.717, 14.127], [0.0, 3.8, 10.818], [3.182, 1.816, 11.512], [3.182, 1.692, 13.644], [4.761, 0.891, 14.198], [4.79, 0.777, 10.727], [1.572, 4.61, 11.459], [1.461, 4.681, 13.392], [3.182, 3.719, 14.138], [3.182, 3.816, 10.85], [-0.003, 1.836, 16.664], [-0.037, 1.817, 18.556], [1.582, 0.918, 19.198], [1.553, 0.902, 16.077], [-0.005, 1.835, 21.742], [-0.003, 1.839, 23.641], [1.581, 0.923, 24.319], [1.556, 0.937, 21.154], [-1.589, 4.593, 16.651], [-1.589, 4.595, 18.54], [-0.0, 3.672, 19.187], [0.002, 3.67, 16.098], [-1.587, 4.592, 21.757], [-1.588, 4.591, 23.708], [0.002, 3.665, 24.33], [0.001, 3.634, 21.144], [3.185, 1.833, 16.664], [3.216, 1.814, 18.616], [4.781, 0.917, 19.194], [4.812, 0.899, 16.071], [3.189, 1.832, 21.745], [3.184, 1.836, 23.704], [4.782, 0.921, 24.321], [4.812, 0.937, 21.097], [1.589, 4.596, 16.662], [1.587, 4.636, 18.56], [3.181, 3.681, 19.186], [3.179, 3.713, 16.086], [1.589, 4.599, 21.747], [1.588, 4.593, 23.698], [3.18, 3.676, 24.331], [3.183, 3.677, 21.133], [-0.003, 1.836, 26.868], [-0.037, 1.817, 28.76], [1.582, 0.918, 29.402], [1.553, 0.902, 26.281], [-1.589, 4.593, 26.855], [-1.589, 4.595, 28.744], [-0.0, 3.672, 29.391], [0.002, 3.67, 26.302], [3.185, 1.833, 26.868], [3.216, 1.814, 28.82], [4.781, 0.917, 29.398], [4.812, 0.899, 26.275], [1.589, 4.596, 26.866], [1.587, 4.636, 28.765], [3.181, 3.681, 29.39], [3.179, 3.713, 26.291]]}, "superlattice_after_relaxing": {"cell_A": [[6.364, 0.0, 0.0], [-3.182, 5.511, 0.0], [0.0, 0.0, 30.697]], "symbols": ["In", "N", "Al", "N", "Al", "N", "Al", "N", "Al", "N", "Al", "N", "Al", "N", "Al", "N", "In", "N", "Al", "N", "Al", "N", "Al", "N", "Al", "N", "In", "N", "Al", "N", "Al", "N", "In", "N", "Al", "N", "Al", "N", "Al", "N", "In", "N", "Al", "N", "Al", "N", "In", "N", "Al", "N", "Ga", "N", "Al", "N", "Ga", "N", "Al", "N", "Ga", "N", "Ga", "N", "Ga", "N", "Ga", "N", "Al", "N", "Ga", "N", "Ga", "N", "Al", "N", "Ga", "N", "Ga", "N", "Ga", "N", "Al", "N", "Ga", "N", "Al", "N", "Ga", "N", "Ga", "N", "Al", "N", "Al", "N", "Ga", "N"], "positions_A": [[-0.009, 1.833, 1.335], [-0.001, 1.838, 3.49], [1.603, 0.896, 3.965], [1.575, 0.771, 0.537], [0.001, 1.845, 6.407], [0.0, 1.854, 8.314], [1.584, 0.905, 8.879], [1.594, 0.899, 5.867], [-1.568, 4.611, 1.262], [-1.459, 4.683, 3.178], [0.001, 3.718, 3.9], [0.0, 3.808, 0.622], [-1.577, 4.589, 6.471], [-1.58, 4.584, 8.337], [-0.0, 3.688, 8.922], [0.002, 3.696, 5.815], [3.193, 1.81, 1.284], [3.184, 1.694, 3.413], [4.762, 0.897, 3.969], [4.791, 0.768, 0.477], [3.182, 1.823, 6.467], [3.182, 1.84, 8.361], [4.78, 0.905, 8.879], [4.771, 0.898, 5.87], [1.57, 4.619, 1.249], [1.458, 4.689, 3.17], [3.179, 3.721, 3.901], [3.183, 3.824, 0.682], [1.578, 4.589, 6.473], [1.58, 4.583, 8.339], [3.182, 3.696, 8.918], [3.182, 3.676, 6.022], [0.0, 1.838, 11.549], [-0.001, 1.838, 13.696], [1.597, 0.887, 14.165], [1.575, 0.776, 10.724], [-1.573, 4.609, 11.449], [-1.462, 4.674, 13.375], [-0.001, 3.714, 14.112], [-0.001, 3.803, 10.809], [3.182, 1.818, 11.503], [3.18, 1.691, 13.63], [4.764, 0.886, 14.161], [4.789, 0.777, 10.724], [1.571, 4.609, 11.447], [1.458, 4.674, 13.371], [3.179, 3.718, 14.121], [3.182, 3.817, 10.844], [-0.005, 1.828, 16.617], [-0.038, 1.815, 18.526], [1.576, 0.92, 19.198], [1.555, 0.867, 16.06], [-0.004, 1.833, 21.742], [-0.002, 1.838, 23.633], [1.584, 0.926, 24.303], [1.552, 0.94, 21.149], [-1.575, 4.588, 16.699], [-1.576, 4.593, 18.572], [0.0, 3.657, 19.2], [0.0, 3.687, 16.044], [-1.588, 4.593, 21.742], [-1.588, 4.595, 23.69], [0.002, 3.668, 24.302], [0.002, 3.628, 21.149], [3.184, 1.798, 16.681], [3.216, 1.8, 18.627], [4.784, 0.916, 19.195], [4.807, 0.864, 16.051], [3.19, 1.831, 21.731], [3.185, 1.836, 23.686], [4.781, 0.924, 24.306], [4.817, 0.94, 21.092], [1.572, 4.591, 16.707], [1.575, 4.634, 18.589], [3.181, 3.674, 19.176], [3.178, 3.708, 16.244], [1.591, 4.6, 21.732], [1.589, 4.598, 23.681], [3.181, 3.677, 24.3], [3.183, 3.675, 21.124], [-0.002, 1.848, 26.84], [-0.036, 1.835, 28.733], [1.58, 0.905, 29.326], [1.555, 0.909, 26.264], [-1.591, 4.591, 26.811], [-1.594, 4.583, 28.689], [0.001, 3.696, 29.357], [0.003, 3.674, 26.266], [3.185, 1.851, 26.849], [3.216, 1.839, 28.806], [4.783, 0.902, 29.324], [4.81, 0.906, 26.26], [1.591, 4.593, 26.821], [1.593, 4.625, 28.705], [3.18, 3.712, 29.391], [3.18, 3.717, 26.25]]}, "run_times": ["r²SCAN+rVV10 relaxation of the 32-atom cell in our DFT code (32 atoms): 11 s on 16 vCPUs (AMD EPYC).", "HSE06 levels of the 32-atom cell in our DFT code (32 atoms): 21 s on 16 vCPUs (AMD EPYC).", "r²SCAN+rVV10 relaxation of a random cell of 256 atoms in our DFT code, 12 runs (256 atoms): 112 to 418 s each on 32 vCPUs (AMD EPYC, Intel Xeon).", "HSE06 levels of a random cell of 256 atoms in our DFT code, 12 runs (256 atoms): 11 to 21 s each on one H200."]}